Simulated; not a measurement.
{"title": "Selective deposition: Ru(tmm)(CO)₃ [tricarbonyl(trimethylenemethane)ruthenium] on a layer of the inhibitor hexyne [3-hexyne] on TiN(111), with a full layer of O in the places of the next N, and H on one O in three", "layer": {"each_molecule_binds_by": "hexyne + H* → C₆H₁₁*", "molecules_in_the_full_cell": 5, "molecules_per_nm2": 3.1, "note": "The layer is taken as given here, whether or not it would form and last at a process's temperature."}, "notation": "A star marks what is bound to the surface, and an inhibitor's group is written as its formula in square brackets.", "series": [{"series": "Selective deposition: Ru(tmm)(CO)₃ [tricarbonyl(trimethylenemethane)ruthenium] on a layer of hexyne [3-hexyne] on each surface", "what_changes": "the surface"}, {"series": "Selective deposition: each precursor on a layer of hexyne [3-hexyne] on TiN(111), with a full layer of O in the places of the next N, and H on one O in three", "what_changes": "the precursor"}, {"series": "Selective deposition: Ru(tmm)(CO)₃ [tricarbonyl(trimethylenemethane)ruthenium] on a layer of each inhibitor on TiN(111), with a full layer of O in the places of the next N, and H on one O in three", "what_changes": "the inhibitor"}], "method": {"slab": "The slab was cut from the bulk crystal, with 7 atomic layers, of which 4 are Ti. The lowest 3 are held at the bulk's places. A held layer of O covers its back. Its pattern was then repeated in a wider cell. Learned potentials proposed the layer's packing. For this record DFT relaxed all but the 84 held atoms of the slab's 276 (Ti₈₄C₃₀H₅₇N₆₃O₄₂), in a periodic cell of 13.69 by 13.69 Å at 120° (1.62 nm²) that is 32.5 Å high. Those atoms and that height are the full layer's.", "dft": "Plane-wave PAW DFT, with a cutoff of 540 eV (around which the plane waves fade out), a 2×2 mesh of k-points shifted from Γ by 0.5 and 0.5 of a step, Gaussian smearing of 0.2 eV and a dipole correction. Each gas is one molecule in a box, at the same cutoff. Structures were converged on r²SCAN+rVV10's own forces, to 0.05 eV/Å, or at worst 0.1, unless a doubt says otherwise, by our optimiser, in which a learned potential only chooses the next point. Each energy is then a single point with a search for lower electronic states, magnetic ones included. The values in optB88-vdW and rev-vdW-DF2 are such single points on r²SCAN+rVV10's structures, and not those methods' own minima or saddles.", "search": "The structures were proposed by the potential PET-MAD (PET-MAD-S 1.6, learned from r²SCAN without spin), with D3(BJ) added. For binding, the whole precursor was dropped on the layer from up to 36 starts, and the lowest were briefly annealed with the layer. A reaction's own start counts as bound too, unless the potential's way in to it has a hump that would hinder it. A lower start behind such a hump is noted, or listed as a reaction if it binds by over 1.8 eV. Each search's energies count from the lowest, in DFT, of a few forms of the layer alone, among them any lower one that it had itself made. These reactions were searched, unless a note says otherwise: the sort that is fastest on the clean face and up to two others, at the roomiest places that the layer leaves, and the likeliest of a few sorts of attack on the inhibitor. For each, the precursor was lowered into the layer from up to 36 starts, held with its bonds half made, and annealed. The lowest structures were climbed to saddles, or scanned along those bonds. Where the top was low, the precursor was also drawn back out by stages, to look for a higher point on its way in. DFT then converged the best path's top and its products, but didn't follow the path between them. A saddle has a negative curvature in DFT along the reacting bonds, and may have soft unstable motions besides. Where none was reached, the top is a structure that springs held, without the springs' energy, which can lie above or below the true saddle. Where the way in has a top too, the values are for the one whose free energy at 500 K is estimated to be higher, and each rate takes whichever is higher by its own method and temperature. One search or more was repeated with springs that keep the face's reacting atoms or the attacked inhibitor in place, as its first path had strayed. That can also bar a real path, such as one that pulls an atom out of the face. A second learned potential also annealed some of the best structures, and its structure is used where DFT found that clearly lower. A lower pose or path, or another reaction altogether, may exist.", "states": "All of these are r²SCAN+rVV10's, unless a key names another method. An atom's number is its place in the cell, and a bonded neighbour is any atom within about 1.3 times the sum of the covalent radii, which at a saddle can be a mere contact. Energies count from the surface before the step, with any arriving gas far away. The dipole is the whole cell's, and is positive where its positive end is on top. The room above a site is the mean distance to the inhibitors' nearest heavy atom from points 1.5, 3 and 4.5 Å above it, each counted up to 6 Å. Positions are those of the precursor and the atoms that hold it, with the vacuum along +z.", "rates": "Rates are by transition-state theory, from each named method's energies on r²SCAN+rVV10's structures, with a value for each temperature. The spread is the range of the methods' logarithms. rev-vdW-DF2 and optB88-vdW are close kin, so their agreement shows little. Gases are ideal, with their translation, rigid rotation, symmetry number and spin. Estimated vibrations come from a rule of ours, which turns a gas's rigid motions into soft vibrations and is fitted to calculated ones, so their prefactors are only typical ones. On 919 calculated states, most of them outside that fit, it misses the free energy's thermal part by 12% on average (about 13-fold in a rate at 280 °C), and by far more with bulky ligands, so it's shifted to match a like calculated state where there is one. For a bulky precursor that is bonded or reacting on an insulator's layer, that shift instead comes from fits of ours to how tightly its structure is held, made on about 4,000 calculated states. With each face left out in turn, they miss those states' thermal part by 5% on average (about threefold in a rate at 250 °C). They're less sure in the most crowded states, and at a top that is no saddle. On a conductor's layer the same fits are used, and are less sure, since they were made on insulators. They're corrected there by half of their mean miss on the clean face, for that precursor or else for others. Every site is taken to cover 0.2 nm², to match the calculated one, to ignore its neighbours and to trap each molecule that strikes it while it's empty. Desorption follows from that by detailed balance. “At once” marks a constant over kT/h, about 10¹³ s⁻¹, where this theory fails and no spread is given. A reaction's rate is how fast an unreacted site is converted for good, if that were its only reaction. A product can fall back until its by-product leaves, or until a further step uses it up, which is assumed to take a second. Only the time that a site spends unreacted is counted, so a rate can exceed that step's. The rate includes the wait for a molecule, so it can't exceed the collisions, and methods that all reach that limit may still differ on the barrier. Tunnelling, other conformers and a weakly bound molecule's free gliding are left out, so the spread isn't the whole error. These are single steps on an ideal face, and not rates of growth."}, "known_errors": ["This method's transition states missed our check against measurements: r²SCAN+rVV10 put 18 of 19, mostly of small molecules on silicon and metals, lower against the gas than experiments do, and was off by 0.38 eV on average (76% of their mean size, or 3.7 decades in a rate at 250 °C), and rev-vdW-DF2 by 0.30 eV (59%). A second check judged r²SCAN+rVV10's mean errors by pass marks that we fixed beforehand. Its measurements are mostly of small molecules, and its desorptions mostly of weakly bound ones, near 200 K. The 55 free-energy barriers to desorption from metals were 22% off, mostly too high, which passes, but is no better than guessing one value for all (rev-vdW-DF2 was 30% off, mostly too low, and misses). Without Au and Ag r²SCAN+rVV10's error is 32%, which would miss. The 31 on bare oxides and graphite were 18% off, which passes (rev-vdW-DF2 was 29% off, and misses). The 20 prefactors of desorption were 1.5 decades off, mostly too high, which only just passes, but is no better than guessing one value for all. The 16 free-energy barriers to a first reaction on metals were 26% off, mostly too low, which misses (rev-vdW-DF2 was 26% off, mostly too low, and misses). The 14 free-energy barriers to a layer's decomposition on metals were 51% off, mostly too high, which misses, and is no better than guessing one value for all (rev-vdW-DF2 was 50% off, and misses). The worst was four times too high, in a perfect layer that left its fragments no free site, and 3 more layers gave no value. The 10 chances that a precursor reacts at a collision were 4.2 decades off, too high in 8, which misses, and is no better than guessing one value for all (rev-vdW-DF2 was 4.0 decades off, too high in 8, and misses). About half of those references are our estimates from the dose that saturates a face, whereas the calculation is for its best site. The 12 chances that H₂ or CH₄ reacts at a collision with a metal were 1.6 decades off, too high in 12, which passes (rev-vdW-DF2 was 1.0 decades off, too high in 10, and passes). The 43 full layers' densities were 27% off, which misses. On metals the outcome was right for 42 of 43 molecules that react on heating, and 18 of 27 that leave whole, which misses. Another 5 of its slowest cases hadn't ended. No rate was checked for a precursor of Mo, Ru or Hf, on a native oxide, or for any precursor on a layer.", "The layer is one packing in a small periodic cell, on an ideal slab, and a missing molecule repeats in every cell. A real layer has a range of gaps, and boundaries and dirt, and can spread aside to make room. A co-reactant can also change it, as by hydrolysing a silane's remaining ligands. So these numbers don't say whether a real film grows. No barrier in a layer has been checked against a measurement.", "Forty cases on layers were searched again, from another seed and with twice the effort. In r²SCAN+rVV10, 76 bound states moved by 0.06 eV on average (5% of the binding), and three were lower by 0.2 to 0.9 eV. 126 reactions' tops moved by 0.15 eV (13% of their mean distance from the gas's level): 12 were lower by 0.2 to 1.3 eV, and 14 higher by 0.2 to 1.0. So the fastest rate at 250 °C moved over a hundredfold on 17 of 75 faces. Both searches share their potentials and their rules for sites, and can miss the same path.", "Outside the rates, energies are electronic ones, extrapolated to no smearing, with no zero-point, thermal or entropy terms and no spin–orbit coupling. They hold for this slab and coverage, and the slab's size wasn't varied for this case.", "These are calculated steps on ideal slabs, and no forecast of whether or where a film grows, even where the methods agree. A rule that we built on such steps called 22 of 50 published cases of selective deposition rightly (44%), where always saying “no selectivity” gets 25.", "Our oxidised TiN ends in a closed, ordered layer, in which each O is bonded to three Ti, with no terminal OH or open Ti. In r²SCAN+rVV10 at 250 °C, eight inhibitors reacted 3 to 26 decades more slowly on it than on our amorphous TiO₂, so a real, disordered oxide on TiN may be far more reactive."], "doubts": ["The full, ordered layer is an idealised ending."], "on_the_full_layer": {"the_layer_alone": {"room_above_the_roomiest_site_Å": 2.5, "work_function_eV": 3.52, "dipole_e_Å": 2.15}, "binding": {"value": {"quantity": "adsorption energy of the whole precursor, which is negative where it binds", "eV": {"r²SCAN+rVV10": -0.44, "optB88-vdW": -0.54, "rev-vdW-DF2": -0.34}, "agreement": "The slab's 3 methods with dispersion agree on the sign, and span 0.20 eV, or 45% of r²SCAN+rVV10's value."}, "held_by": "no bond or hydrogen bond, going by distances", "shortest_distances_Å": {"its O to an inhibitor's H": 2.62}, "height_of_its_Ru_above_the_undisturbed_layer's_highest_heavy_atom_Å": 2.6, "bader_charge_of_the_bound_molecule_e": -0.02}, "reactions": [{"sort": "addition of the face's O–H to its tmm ligand and its Ru", "equation": "O–H* + Ru(tmm)(CO)₃ → O–Ru(CO)₃(tmm·H)*"}, {"sort": "loss of its CO to the gas", "equation": "Ru(tmm)(CO)₃ → Ru(tmm)(CO)₂* + CO"}], "not_searched": ["No attack on the inhibitor was searched, since none of the usual sorts suits it and this precursor."], "rates": {"celsius": [150, 250, 350], "gas_pressure_Pa": 10, "log10_collisions_with_a_site_per_second": [4.2, 4.2, 4.1], "the_whole_molecule": {"vibrations": "estimated", "entropy_of_adsorption_J_per_mol_K_at_250_C_and_1_bar": -184, "desorption": {"log10_rate_constant_per_second": {"r²SCAN+rVV10": ["at once", "at once", "at once"], "rev-vdW-DF2": ["at once", "at once", "at once"], "optB88-vdW": [12.4, "at once", "at once"]}}, "log10_share_of_sites_taken_if_it_did_not_react": {"r²SCAN+rVV10": [-9.4, -10.2, -10.7], "rev-vdW-DF2": [-10.6, -11.2, -11.6], "optB88-vdW": [-8.2, -9.2, -9.9], "spread": [2.4, 2.0, 1.7]}}, "reactions": [{"equation": "O–H* + Ru(tmm)(CO)₃ → O–Ru(CO)₃(tmm·H)*"}, {"equation": "Ru(tmm)(CO)₃ → Ru(tmm)(CO)₂* + CO"}]}}, "on_the_layer_with_one_molecule_missing": {"the_layer_alone": {"room_above_the_roomiest_site_Å": 3.2, "work_function_eV": 3.47, "dipole_e_Å": 2.2}, "binding": {"value": {"quantity": "adsorption energy of the whole precursor, which is negative where it binds", "eV": {"r²SCAN+rVV10": -0.53, "optB88-vdW": -0.65, "rev-vdW-DF2": -0.4}, "agreement": "The slab's 3 methods with dispersion agree on the sign, and span 0.25 eV, or 47% of r²SCAN+rVV10's value."}, "held_by": "no bond or hydrogen bond, going by distances", "shortest_distances_Å": {"its O to the face's H": 2.45}, "height_of_its_Ru_above_the_undisturbed_layer's_highest_heavy_atom_Å": 1.9, "bader_charge_of_the_bound_molecule_e": -0.01}, "reactions": [{"sort": "addition of the face's O–H to its tmm ligand and its Ru", "equation": "O–H* + Ru(tmm)(CO)₃ → O–Ru(CO)₃(tmm·H)*"}, {"sort": "loss of its CO to the gas", "equation": "Ru(tmm)(CO)₃ → Ru(tmm)(CO)₂* + CO"}], "not_searched": ["No attack on the inhibitor was searched, since none of the usual sorts suits it and this precursor."], "rates": {"celsius": [150, 250, 350], "gas_pressure_Pa": 10, "log10_collisions_with_a_site_per_second": [4.2, 4.2, 4.1], "the_whole_molecule": {"vibrations": "estimated", "entropy_of_adsorption_J_per_mol_K_at_250_C_and_1_bar": -184, "desorption": {"log10_rate_constant_per_second": {"r²SCAN+rVV10": [12.5, "at once", "at once"], "rev-vdW-DF2": ["at once", "at once", "at once"], "optB88-vdW": [11.1, 12.4, "at once"]}}, "log10_share_of_sites_taken_if_it_did_not_react": {"r²SCAN+rVV10": [-8.3, -9.3, -10.0], "rev-vdW-DF2": [-9.9, -10.6, -11.1], "optB88-vdW": [-6.9, -8.2, -9.1], "spread": [3.0, 2.4, 2.0]}}, "reactions": [{"equation": "O–H* + Ru(tmm)(CO)₃ → O–Ru(CO)₃(tmm·H)*"}, {"equation": "Ru(tmm)(CO)₃ → Ru(tmm)(CO)₂* + CO"}]}}, "run_times": ["annealing of the layer with the learned potential PET-MAD and D3(BJ), 2 runs (260 to 276 atoms): 1,136 to 2,456 s each on 16 vCPUs (AMD EPYC).", "search for the precursor's poses on the layer with the learned potential PET-MAD and D3(BJ) (293 atoms): 1,240 s on 32 vCPUs (AMD EPYC).", "search for the precursor's reaction in the layer with the learned potential PET-MAD and D3(BJ), 3 runs (293 atoms): 1,985 to 3,019 s each on 32 vCPUs (AMD EPYC, Intel Xeon).", "r²SCAN+rVV10 relaxation of a molecule in the DFT code, with the learned potential PET-MAD choosing the steps, 2 runs (2 to 17 atoms): 14 to 42 s each on 8 vCPUs (AMD EPYC).", "r²SCAN+rVV10 single point of a molecule in the DFT code, with a search for lower electronic states, 2 runs (2 to 17 atoms): 18 to 45 s each on 8 vCPUs (AMD EPYC).", "r²SCAN+rVV10 relaxation, with the learned potential PET-MAD choosing the steps, 5 runs (275 to 293 atoms): 182 to 856 s each on 32 vCPUs (AMD EPYC, Intel Xeon).", "anneals by molecular dynamics, and relaxations with a learned potential, and not DFT, 3 runs (277 to 293 atoms): 139 to 216 s each on one shared H100.", "r²SCAN+rVV10 single point, with a search for lower electronic states, 8 runs (275 to 293 atoms): 971 to 3,598 s each on 32 vCPUs (AMD EPYC, Intel Xeon).", "r²SCAN+rVV10 relaxation, with the learned potential PET-MAD choosing the steps, 3 runs (260 to 276 atoms): 177 to 544 s each on 16 vCPUs (Intel Xeon).", "r²SCAN+rVV10 held relaxation, with the learned potential PET-MAD choosing the steps, 5 runs (277 to 293 atoms): 157 to 1,244 s each on 32 vCPUs (AMD EPYC, Intel Xeon).", "rev-vdW-DF2 single point, with a search for lower electronic states, 8 runs (275 to 293 atoms): 536 to 690 s each on 32 vCPUs (AMD EPYC).", "optB88-vdW single point, with a search for lower electronic states, 8 runs (275 to 293 atoms): 522 to 1,954 s each on 32 vCPUs (AMD EPYC, Intel Xeon).", "rev-vdW-DF2 single point of a molecule in the DFT code, with a search for lower electronic states, 2 runs (2 to 17 atoms): 12 to 36 s each on 8 vCPUs (AMD EPYC).", "optB88-vdW single point of a molecule in the DFT code, with a search for lower electronic states, 2 runs (2 to 17 atoms): 10 to 38 s each on 8 vCPUs (AMD EPYC).", "search for the precursor's poses on the layer with the learned potential PET-MAD and D3(BJ) (277 atoms): 2,384 s on 16 vCPUs (AMD EPYC).", "search for the precursor's reaction in the layer with the learned potential PET-MAD and D3(BJ), 2 runs (277 atoms): 7,064 to 9,773 s each on 16 vCPUs (AMD EPYC).", "r²SCAN+rVV10 single point, with a search for lower electronic states (260 atoms): 3,132 s on 16 vCPUs (Intel Xeon).", "rev-vdW-DF2 single point, with a search for lower electronic states (260 atoms): 3,413 s on 16 vCPUs (Intel Xeon).", "optB88-vdW single point, with a search for lower electronic states (260 atoms): 1,358 s on 16 vCPUs (Intel Xeon)."]}